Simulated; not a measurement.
{"formula": "La2Mg3Pd2", "space_group": "C2/m", "property": "Bader charges", "method": {"name": "r²SCAN, with Bader's analysis of the density", "program": "our DFT code", "known_error": "In our tests on over 100 crystals, our DFT code's and VASP's mean charges of an element differed by 0.01 e in the median, and by about 0.3 e at most, in perchlorates, where our DFT code's match a calculation with all the electrons."}, "notes": ["Sites are numbered by element in the order of the structure's list, and are given only where an element's atoms differ by 0.05 e or more.", "A Bader charge is not an oxidation state: in a salt it's usually smaller, and in an alloy it also counts how the atoms share the space.", "Our own script averages the atoms' charges, and gives any maximum of the density on a bond between two like atoms of a non-metal or metalloid to those atoms.", "Electrons between the atoms, as in an electride, count as an atom's unless the density has a maximum there."], "structure": {"cell": {"a": 10.559, "b": 4.372, "c": 7.905, "beta": 113.47}, "sites": [["La", "4i", 0.3585, 0, 0.2208], ["Mg", "2a", 0, 0, 0], ["Mg", "4i", 0.1371, 0, 0.4377], ["Pd", "4i", 0.3581, 0, 0.7914]], "relaxed_in": "r²SCAN", "starting_structure": "a calculated one from the Alexandria database"}, "values": {"mean_charges_e": {"La": 1.16, "Mg": 1.01, "Pd": -2.68}, "charges_of_unlike_sites_e": {"Mg1": 1.2, "Mg2": 0.92}, "mean_basin_volumes_Å3": {"La": 26.7, "Mg": 12.1, "Pd": 38.8}}, "ground_state": {"method": "r²SCAN", "program": "our DFT code", "energy_above_hull_meV_per_atom": 29, "magnetic_order": "none"}, "run_times": {"this_property": ["Our DFT code, r²SCAN single point with Bader charges (7 atoms, 525 k-points): 11 s on 16 vCPUs (AMD EPYC)."]}}